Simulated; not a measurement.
{"formula": "Mn3Cr3Sn2O16", "space_group": "Cm", "property": "refractive index and optical absorption", "method": {"name": "r²SCAN+U by independent particles, moved to HSE06's gap, without excitons, local fields, phonons or spin–orbit coupling", "program": "dft", "known_error": "We have no test on magnets, and in our tests on 54 other crystals with direct gaps over 1.2 eV, it missed the refractive index measured below the gap by 3% on average."}, "notes": ["HSE06 can hold up moments and open a false gap in a compound that is really a metal, as many with one d electron or a mixed valence are.", "The onsets share the error of HSE06's gap. In our tests on 44 magnetic insulators of 3d metals, HSE06 missed the measured gap, mostly an edge of absorption, by 0.7 eV on average, and was usually too wide.", "Coordinates of k are in the reciprocal axes of the conventional cell.", "The remaining notes are on the crystal's structure and ground state.", "In our tests on oxides, the gap in r²SCAN with a U missed measured ones by 0.5 eV on average, and was about as often too wide as too narrow.", "r²SCAN+U can choose the wrong magnetic order, or give one to a crystal that really has none."], "caution": "Some of these results are doubtful; see the notes after them.", "structure": {"cell": {"a": 9.97, "b": 5.731, "c": 9.358, "beta": 90.04}, "sites": [["Mn", "2a", 0, 0, 0], ["Mn", "4b", 0.0874, 0.2524, 0.4991], ["Cr", "2a", 0.3371, 0, 0.4922], ["Cr", "4b", 0.2513, 0.2499, 0.9949], ["Sn", "2a", 0.5048, 0, 0.7735], ["Sn", "2a", 0.8427, 0, 0.2755], ["O", "2a", 0.0142, 0, 0.3901], ["O", "2a", 0.1659, 0, 0.0985], ["O", "2a", 0.1691, 0, 0.5979], ["O", "2a", 0.3372, 0, 0.898], ["O", "2a", 0.5104, 0, 0.3921], ["O", "2a", 0.6546, 0, 0.6146], ["O", "2a", 0.695, 0, 0.1126], ["O", "2a", 0.8412, 0, 0.8904], ["O", "4b", 0.0919, 0.2437, 0.892], ["O", "4b", 0.2557, 0.2422, 0.3938], ["O", "4b", 0.4121, 0.2774, 0.1145], ["O", "4b", 0.432, 0.2219, 0.6127]], "relaxed_in": "r²SCAN+U (U = 1.7 eV on Mn and 1 eV on Cr)", "starting_structure": "a calculated one from the Alexandria database"}, "values": {"refractive_index_at_long_wavelengths": 2.35, "electronic_permittivity": 5.52, "refractive_index_at_589_nm": 2.59, "refractive_index_at_589_nm_by_polarisation": {"at 30° from c": 2.37, "at 30° from a": 2.65, "along b": 2.73}, "birefringence_at_long_wavelengths": 0.26, "birefringence_at_589_nm": 0.355, "abbe_number": null, "onset_of_direct_absorption_at_1_per_μm_eV": 2.18, "onset_above_band_gap_eV": 0.06, "onset_of_direct_absorption_at_10_per_μm_eV": 2.84, "direct_absorption_at_589_nm_per_μm": 0, "efficiency_of_an_ideal_solar_cell_0.5_μm_thick_by_direct_absorption_percent": 17.9}, "ground_state": {"method": "r²SCAN+U", "program": "dft", "energy_above_hull_meV_per_atom": 118, "magnetic_order": "ferromagnetic", "kind_of_order_is_decided_in_this_method": false}, "notes_on_the_results": {"notes": ["Every transition is moved up by 1.61 eV, which makes the least direct gap 2.12 eV, as in HSE06. That is also its band gap.", "The transition across r²SCAN+U's least direct gap, at the zone-boundary point k = (1, 0, 0), is weak: its Kane energy 2|p|²/m is 0.03 eV, as a mean over polarisations. No transition at that point up to 3.0 eV higher has a mean Kane energy of 1 eV.", "Some polarisation reaches 1 per μm at 2.12 eV, and at 2.41 eV all of them do, a spread of 0.29 eV. The first polarisation lies at 25° from c and the last at 39° from a, 76° apart.", "Up to 9 eV, the mean ε₂, smoothed by 0.1 eV, has peaks of 2.2 at 2.9 eV, 6.5 at 6.1 eV and 6.3 at 7.7 eV.", "The mean index rises by 0.2704 from 656 to 486 nm, for an Abbe number of 5.9, which doesn't count, since the crystal absorbs at or near those wavelengths.", "Sunlight (AM1.5G) offers 12.1 mA/cm² above the band gap of 2.12 eV, of which a film 500 nm thick on a mirror, with no reflection at its front, absorbs 10.7. With only the radiative loss of a perfect absorber with that gap, a film's efficiency would be 17.9%. That is as uncertain as the absorption near the edge.", "The shift exceeds the gap that it corrects, so the strength of the absorption near the edge is uncertain. Where that absorption is strong, the index is uncertain too, even at long wavelengths. In a magnet one shift for all transitions is crude, and those within an ion's own shell, which colour many such crystals, are missing.", "The remaining notes are on the crystal's structure and ground state.", "The magnetic order is undecided, since the lowest states are too close to rank with confidence."]}, "run_times": {"this_property": ["HSE06 single point with band energies (24 atoms, 30 k-points, bands at 6 k-points, spin-polarised): 1.9 min on 16 vCPUs (AMD EPYC).", "r²SCAN+U single point with independent-particle optics (24 atoms, 160 k-points, 40-point k-mesh for the optics, 206 bands, k·p interpolation between the k-points, spin-polarised): 1.8 min on 16 vCPUs (AMD EPYC).", "r²SCAN+U single point with independent-particle optics (24 atoms, 160 k-points, 1 k-point for the optics, 60 empty bands, spin-polarised): 2.2 min on 16 vCPUs (AMD EPYC).", "Together these used 94 vCPU-minutes."]}}